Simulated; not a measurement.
{"formula": "SrMnSbF", "space_group": "P4/nmm", "property": "vacancy", "of": {"defect": "F vacancy", "charge": 0}, "method": {"name": "r²SCAN supercell, relaxed in a fixed cell", "program": "dft", "known_error": "In 25 pure metals the vacancy's energy was 0.3 eV from the measured one on average and up to 1.1 eV off, and five vacancies other than O's in compounds with a gap were 0.2 to 1.1 eV too low; no alloy or metallic compound was checked, and of magnetic compounds only two oxides, whose O vacancies were 0.3 and 0.9 eV too high."}, "notes": ["It is in an antiferromagnetic supercell of 64 atoms that repeats every 12.2 Å.", "In the compound the chemical potential of F is at most its element's, and wherever it is lower, the vacancy costs less by as much.", "Only the neutral defect was calculated, though in a crystal with a gap a charged one may cost less.", "The values leave out spin–orbit coupling.", "The remaining notes are on the crystal's structure and ground state.", "r²SCAN can choose the wrong magnetic order, or give one to a crystal that really has none."], "caution": "The crystal's structure or ground state is in some doubt; see the notes after the results.", "structure": {"origin_choice": 2, "cell": {"a": 4.319, "c": 9.483}, "sites": [["Sr", "2c", 0.25, 0.25, 0.3639], ["Mn", "2a", 0.75, 0.25, 0], ["Sb", "2c", 0.25, 0.25, 0.8222], ["F", "2b", 0.75, 0.25, 0.5]], "relaxed_in": "r²SCAN", "starting_structure": "a calculated one from the Materials Project"}, "values": {"formation_energy_with_its_atom_put_in_its_element_eV": 6.51, "the_same_with_no_atom_moved_eV": 6.59, "element_as": "F₂ molecules", "change_of_net_moment_muB": 1.0}, "ground_state": {"method": "r²SCAN", "program": "dft", "energy_above_hull_meV_per_atom": 0, "magnetic_order": "antiferromagnetic"}, "notes_on_the_results": {"notes": ["Relaxing moves the nearest atoms: 4 Sr by 0.08 Å outwards.", "The crystal's gap in r²SCAN is 0.89 eV, and the vacancy leaves 1.0 electrons in it, about 0.6 eV above the valence band.", "A learned potential (PET-OMat) gave DFT its first guess. It also pushed the atoms around this vacancy to look for other minima, and the lowest that it reached in that way led DFT to the same energy as another starting structure.", "The remaining notes are on the crystal's structure and ground state.", "Without a U, the gap in r²SCAN of a compound with moments on an open d shell can be several times too narrow."]}, "run_times": {"this_property": ["The learned potential PET-OMat, relaxations of a supercell with a vacancy (63 atoms, 1 defect position): 34 s on 16 vCPUs (Intel Xeon).", "r²SCAN relaxation in a fixed cell, 3 runs (2×2×2 k-mesh, spin-polarised): from 45 s (64 atoms, 4 steps) to 2.9 min (63 atoms, 5 steps) on 16 vCPUs, summing to 4.5 min.", "r²SCAN single point (8 atoms, 64 k-points, spin-polarised): 9 s on 4 vCPUs (AMD EPYC).", "r²SCAN single point, 2 runs (63 atoms, spin-polarised): 26 s (2×2×2 k-mesh) and 63 s (3×3×3 k-mesh) on 16 vCPUs (AMD EPYC).", "Together these used 1.7 vCPU-hours.", "Its runs, timed or not, include those on the perfect crystal, but not any shared ones behind its element's energy."]}}